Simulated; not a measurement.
{"material": "Si₀.₄₃₇₅Ge₀.₅₆₂₅/Si₀.₉₀₆₂₅Ge₀.₀₆₂₅Sn₀.₀₃₁₂₅ on Si₀.₂₅Ge₀.₇₅(001)", "family": "junctions of silicon, germanium and tin", "design": {"substrate": "Si0.25Ge0.75", "face": "001", "first": "Si0.4375Ge0.5625", "second": "Si0.90625Ge0.0625Sn0.03125"}, "junction": "Si₀.₄₃₇₅Ge₀.₅₆₂₅/Si₀.₉₀₆₂₅Ge₀.₀₆₂₅Sn₀.₀₃₁₂₅ on Si₀.₂₅Ge₀.₇₅(001)", "substrate": "Si0.25Ge0.75", "face": "001", "method": "VASP. Each layer is strained to the substrate's lattice and relaxed in r²SCAN+rVV10. Its band edges are HSE06's, plus the shift that spin–orbit coupling gives the valence edge in r²SCAN. A superlattice of the two, relaxed in r²SCAN, lines them up. An alloy's conduction edge is the centre of its lowest unfolded valley. Its valence edge comes from the centre of its cell's three top levels, split again by the standard three-band formula, with its parents' calculated splitting under this strain and the cell's own strength of spin–orbit coupling.", "check_against_measurements": {"summary": "Against 19 measured junctions on (001), the barrier for holes missed by 0.10 eV on average, which passed narrowly. Most were measured by only one laboratory each, 17 have pure silicon as one side, and only three differ in tin, by up to 10%. The four barriers for electrons all join silicon to alloys with at most 35% germanium, so those in germanium-rich or tin alloys are unchecked, as are junctions of germanium with its tin alloys, the (110) face and the gaps.", "properties": {"barrier for holes": {"bar": "met", "least_change_taken_as_resolved": "0.2 eV"}, "barrier for electrons": {"bar": "missed, with only four measured junctions against the six needed, though those were 0.05 eV off on average", "least_change_taken_as_resolved": "0.2 eV"}}}, "limits": "The atoms are at rest and the interfaces abrupt. Each layer is taken as coherent and uniform, whether or not it could be grown so. This method's gaps are mostly too small, by up to about 0.3 eV in cubic III–V compounds, 0.5 in cubic II–VI ones and 0.9 in ZnO, so it can close a narrow gap that is really open. Against the centre of the top levels in cells of 256 atoms, in r²SCAN without spin–orbit coupling, an alloy's valence edge was mostly within 0.04 eV, but up to 0.12 too low in alloys of very unlike anions, whose highest, partly localised level lay up to 0.18 above it. The small cell also mixes the valleys, so the conduction edge can lie 0.3 eV above the cell's lowest level, and is then uncertain by about 0.1.", "definition": "A barrier is the step in energy that a carrier meets in passing from the first layer into the second, as the mean of the superlattice's two interfaces. For electrons it is the second layer's conduction edge less the first's, and for holes the first layer's valence edge less the second's.", "barriers_eV": {"HSE06": {"electrons": -0.379, "holes": 0.174}, "HSE06 with spin–orbit coupling": {"electrons": -0.379, "holes": 0.206}}, "alignment_as_calculated": "of type II, with electrons in the second layer and holes in the first, whose edges lie 0.48 eV apart", "first_layer": {"material": "Si0.4375Ge0.5625", "cell": "one special quasirandom structure of 32 atoms", "unstrained_a_by_Vegards_law_A": 5.555, "mean_strain_in_plane_percent": 0.74, "strain_along_growth_axis_percent": -0.79, "mean_tensile_stress_in_plane_GPa": 1.4, "mean_bond_lengths_A": {"Ge–Ge": 2.447, "Si–Ge": 2.406, "Si–Si": 2.367}, "band_gap_eV": {"HSE06": 0.894, "HSE06 with spin–orbit coupling": 0.855}, "HSE06_valleys_above_conduction_edge_eV": {"Δ": [0.17, 0.16, 0.0], "X": [0.29, 0.29, 0.13], "L": [0.39, 0.41, 0.41, 0.39], "Γ": [1.25]}, "splitting_of_top_two_valence_bands_from_its_parents_under_this_strain_eV": 0.073, "small_cells_own_highest_level_above_the_valence_edge_eV": -0.004, "structure_before_relaxing": {"cell_A": [[7.914, 0.0, 0.0], [0.0, 7.914, 0.0], [0.0, 0.0, 11.033]], "symbols": ["Si", "Ge", "Ge", "Si", "Si", "Si", "Ge", "Si", "Ge", "Ge", "Si", "Si", "Ge", "Ge", "Si", "Ge", "Ge", "Si", "Ge", "Si", "Ge", "Si", "Ge", "Ge", "Ge", "Ge", "Si", "Ge", "Ge", "Si", "Si", "Ge"], "positions_A": [[0.0, 0.0, 0.69], [1.978, 0.0, 2.069], [1.978, 1.978, 3.448], [0.0, 1.978, 4.827], [0.0, 0.0, 6.206], [1.978, 0.0, 7.586], [1.978, 1.978, 8.965], [0.0, 1.978, 10.344], [0.0, 3.957, 0.69], [1.978, 3.957, 2.069], [1.978, 5.935, 3.448], [0.0, 5.935, 4.827], [0.0, 3.957, 6.206], [1.978, 3.957, 7.586], [1.978, 5.935, 8.965], [0.0, 5.935, 10.344], [3.957, 0.0, 0.69], [5.935, 0.0, 2.069], [5.935, 1.978, 3.448], [3.957, 1.978, 4.827], [3.957, 0.0, 6.206], [5.935, 0.0, 7.586], [5.935, 1.978, 8.965], [3.957, 1.978, 10.344], [3.957, 3.957, 0.69], [5.935, 3.957, 2.069], [5.935, 5.935, 3.448], [3.957, 5.935, 4.827], [3.957, 3.957, 6.206], [5.935, 3.957, 7.586], [5.935, 5.935, 8.965], [3.957, 5.935, 10.344]]}, "structure_after_relaxing": {"cell_A": [[7.914, 0.0, 0.0], [0.0, 7.914, 0.0], [0.0, 0.0, 11.022]], "symbols": ["Si", "Ge", "Ge", "Si", "Si", "Si", "Ge", "Si", "Ge", "Ge", "Si", "Si", "Ge", "Ge", "Si", "Ge", "Ge", "Si", "Ge", "Si", "Ge", "Si", "Ge", "Ge", "Ge", "Ge", "Si", "Ge", "Ge", "Si", "Si", "Ge"], "positions_A": [[-0.029, 0.013, 0.689], [1.944, -0.023, 2.072], [1.971, 1.969, 3.502], [-0.008, 1.947, 4.866], [-0.001, -0.014, 6.2], [1.946, -0.022, 7.561], [1.94, 1.939, 8.959], [-0.009, 1.945, 10.356], [-0.0, 3.941, 0.661], [1.965, 3.98, 2.101], [1.942, 5.945, 3.469], [-0.007, 5.969, 4.811], [-0.031, 3.972, 6.171], [1.965, 3.979, 7.589], [1.968, 5.973, 8.928], [-0.009, 5.97, 10.3], [3.988, -0.017, 0.717], [5.97, -0.022, 2.071], [5.944, 1.94, 3.472], [3.966, 1.965, 4.841], [3.957, 0.015, 6.229], [5.967, -0.023, 7.56], [5.975, 1.97, 8.929], [3.966, 1.966, 10.329], [3.957, 3.975, 0.688], [5.949, 3.98, 2.099], [5.974, 5.973, 3.442], [3.965, 5.949, 4.783], [3.987, 3.942, 6.2], [5.949, 3.978, 7.586], [5.945, 5.943, 8.9], [3.964, 5.95, 10.268]]}}, "second_layer": {"material": "Si0.90625Ge0.0625Sn0.03125", "cell": "one special quasirandom structure of 32 atoms", "unstrained_a_by_Vegards_law_A": 5.48, "mean_strain_in_plane_percent": 2.12, "strain_along_growth_axis_percent": -1.72, "mean_tensile_stress_in_plane_GPa": 3.6, "mean_bond_lengths_A": {"Si–Ge": 2.415, "Si–Si": 2.379, "Si–Sn": 2.54}, "band_gap_eV": {"HSE06": 0.689, "HSE06 with spin–orbit coupling": 0.682}, "HSE06_valleys_above_conduction_edge_eV": {"Δ": [0.36, 0.37, 0.0], "X": [0.45, 0.45, 0.15], "L": [0.98, 0.98, 0.98, 0.98], "Γ": [2.17]}, "splitting_of_top_two_valence_bands_from_its_parents_under_this_strain_eV": 0.242, "small_cells_own_highest_level_above_the_valence_edge_eV": -0.019, "structure_before_relaxing": {"cell_A": [[7.914, 0.0, 0.0], [0.0, 7.914, 0.0], [0.0, 0.0, 10.746]], "symbols": ["Si", "Si", "Si", "Si", "Si", "Si", "Si", "Si", "Si", "Si", "Si", "Si", "Si", "Si", "Si", "Si", "Si", "Si", "Si", "Si", "Ge", "Si", "Si", "Si", "Si", "Sn", "Si", "Si", "Si", "Si", "Ge", "Si"], "positions_A": [[0.0, 0.0, 0.672], [1.978, 0.0, 2.015], [1.978, 1.978, 3.358], [0.0, 1.978, 4.702], [0.0, 0.0, 6.045], [1.978, 0.0, 7.388], [1.978, 1.978, 8.731], [0.0, 1.978, 10.075], [0.0, 3.957, 0.672], [1.978, 3.957, 2.015], [1.978, 5.935, 3.358], [0.0, 5.935, 4.702], [0.0, 3.957, 6.045], [1.978, 3.957, 7.388], [1.978, 5.935, 8.731], [0.0, 5.935, 10.075], [3.957, 0.0, 0.672], [5.935, 0.0, 2.015], [5.935, 1.978, 3.358], [3.957, 1.978, 4.702], [3.957, 0.0, 6.045], [5.935, 0.0, 7.388], [5.935, 1.978, 8.731], [3.957, 1.978, 10.075], [3.957, 3.957, 0.672], [5.935, 3.957, 2.015], [5.935, 5.935, 3.358], [3.957, 5.935, 4.702], [3.957, 3.957, 6.045], [5.935, 3.957, 7.388], [5.935, 5.935, 8.731], [3.957, 5.935, 10.075]]}, "structure_after_relaxing": {"cell_A": [[7.914, 0.0, 0.0], [0.0, 7.914, 0.0], [0.0, 0.0, 10.772]], "symbols": ["Si", "Si", "Si", "Si", "Si", "Si", "Si", "Si", "Si", "Si", "Si", "Si", "Si", "Si", "Si", "Si", "Si", "Si", "Si", "Si", "Ge", "Si", "Si", "Si", "Si", "Sn", "Si", "Si", "Si", "Si", "Ge", "Si"], "positions_A": [[0.008, 0.003, 0.681], [1.979, 0.003, 2.026], [1.976, 1.978, 3.36], [0.02, 1.959, 4.735], [0.021, 0.004, 6.083], [1.952, 0.001, 7.426], [1.974, 1.963, 8.729], [0.021, 1.965, 10.076], [0.12, 3.953, 0.583], [1.975, 3.953, 2.016], [1.976, 5.935, 3.362], [0.016, 5.955, 4.741], [0.002, 3.953, 6.054], [1.978, 3.956, 7.401], [1.975, 5.952, 8.729], [0.046, 5.949, 10.097], [3.949, 0.003, 0.68], [5.935, -0.0, 2.025], [5.939, 1.867, 3.455], [3.939, 1.983, 4.715], [3.933, 0.004, 6.083], [5.959, 0.024, 7.41], [5.939, 1.983, 8.756], [3.936, 1.961, 10.07], [3.836, 3.954, 0.582], [5.938, 3.958, 2.012], [5.939, 6.048, 3.457], [3.942, 5.932, 4.721], [3.956, 3.953, 6.052], [5.936, 3.932, 7.386], [5.94, 5.93, 8.759], [3.912, 5.953, 10.09]]}}, "superlattice_before_relaxing": {"cell_A": [[7.914, 0.0, 0.0], [0.0, 7.914, 0.0], [0.0, 0.0, 32.691]], "symbols": ["Si", "Ge", "Ge", "Si", "Si", "Si", "Ge", "Si", "Ge", "Ge", "Si", "Si", "Ge", "Ge", "Si", "Ge", "Ge", "Si", "Ge", "Si", "Ge", "Si", "Ge", "Ge", "Ge", "Ge", "Si", "Ge", "Ge", "Si", "Si", "Ge", "Si", "Ge", "Ge", "Si", "Ge", "Ge", "Si", "Si", "Ge", "Si", "Ge", "Si", "Ge", "Ge", "Si", "Ge", "Si", "Si", "Si", "Si", "Si", "Si", "Si", "Si", "Si", "Si", "Si", "Si", "Si", "Si", "Si", "Si", "Si", "Si", "Si", "Si", "Ge", "Si", "Si", "Si", "Si", "Sn", "Si", "Si", "Si", "Si", "Ge", "Si", "Si", "Si", "Si", "Si", "Si", "Si", "Si", "Si", "Si", "Si", "Si", "Si", "Si", "Sn", "Si", "Si"], "positions_A": [[7.885, 0.013, 0.689], [1.944, 7.891, 2.072], [1.971, 1.969, 3.502], [7.906, 1.947, 4.866], [7.913, 7.9, 6.2], [1.946, 7.892, 7.561], [1.94, 1.939, 8.959], [7.905, 1.945, 10.356], [7.914, 3.941, 0.661], [1.965, 3.98, 2.101], [1.942, 5.945, 3.469], [7.907, 5.969, 4.811], [7.883, 3.972, 6.171], [1.965, 3.979, 7.589], [1.968, 5.973, 8.928], [7.905, 5.97, 10.3], [3.988, 7.897, 0.717], [5.97, 7.892, 2.071], [5.944, 1.94, 3.472], [3.966, 1.965, 4.841], [3.957, 0.015, 6.229], [5.967, 7.891, 7.56], [5.975, 1.97, 8.929], [3.966, 1.966, 10.329], [3.957, 3.975, 0.688], [5.949, 3.98, 2.099], [5.974, 5.973, 3.442], [3.965, 5.949, 4.783], [3.987, 3.942, 6.2], [5.949, 3.978, 7.586], [5.945, 5.943, 8.9], [3.964, 5.95, 10.268], [7.885, 0.013, 11.711], [1.944, 7.891, 13.094], [1.971, 1.969, 14.524], [7.906, 1.947, 15.888], [7.914, 3.941, 11.683], [1.965, 3.98, 13.123], [1.942, 5.945, 14.491], [7.907, 5.969, 15.833], [3.988, 7.897, 11.739], [5.97, 7.892, 13.093], [5.944, 1.94, 14.494], [3.966, 1.965, 15.863], [3.957, 3.975, 11.71], [5.949, 3.98, 13.121], [5.974, 5.973, 14.464], [3.965, 5.949, 15.805], [0.008, 0.003, 17.214], [1.979, 0.003, 18.559], [1.976, 1.978, 19.893], [0.02, 1.959, 21.268], [0.021, 0.004, 22.616], [1.952, 0.001, 23.959], [1.974, 1.963, 25.262], [0.021, 1.965, 26.609], [0.12, 3.953, 17.116], [1.975, 3.953, 18.549], [1.976, 5.935, 19.895], [0.016, 5.955, 21.274], [0.002, 3.953, 22.587], [1.978, 3.956, 23.934], [1.975, 5.952, 25.262], [0.046, 5.949, 26.63], [3.949, 0.003, 17.213], [5.935, 7.914, 18.558], [5.939, 1.867, 19.988], [3.939, 1.983, 21.248], [3.933, 0.004, 22.616], [5.959, 0.024, 23.943], [5.939, 1.983, 25.289], [3.936, 1.961, 26.603], [3.836, 3.954, 17.115], [5.938, 3.958, 18.545], [5.939, 6.048, 19.99], [3.942, 5.932, 21.254], [3.956, 3.953, 22.585], [5.936, 3.932, 23.918], [5.94, 5.93, 25.292], [3.912, 5.953, 26.623], [0.008, 0.003, 27.986], [1.979, 0.003, 29.331], [1.976, 1.978, 30.665], [0.02, 1.959, 32.04], [0.12, 3.953, 27.888], [1.975, 3.953, 29.321], [1.976, 5.935, 30.666], [0.016, 5.955, 32.046], [3.949, 0.003, 27.984], [5.935, 7.914, 29.33], [5.939, 1.867, 30.76], [3.939, 1.983, 32.019], [3.836, 3.954, 27.886], [5.938, 3.958, 29.317], [5.939, 6.048, 30.762], [3.942, 5.932, 32.026]]}, "superlattice_after_relaxing": {"cell_A": [[7.914, 0.0, 0.0], [0.0, 7.914, 0.0], [0.0, 0.0, 32.691]], "symbols": ["Si", "Ge", "Ge", "Si", "Si", "Si", "Ge", "Si", "Ge", "Ge", "Si", "Si", "Ge", "Ge", "Si", "Ge", "Ge", "Si", "Ge", "Si", "Ge", "Si", "Ge", "Ge", "Ge", "Ge", "Si", "Ge", "Ge", "Si", "Si", "Ge", "Si", "Ge", "Ge", "Si", "Ge", "Ge", "Si", "Si", "Ge", "Si", "Ge", "Si", "Ge", "Ge", "Si", "Ge", "Si", "Si", "Si", "Si", "Si", "Si", "Si", "Si", "Si", "Si", "Si", "Si", "Si", "Si", "Si", "Si", "Si", "Si", "Si", "Si", "Ge", "Si", "Si", "Si", "Si", "Sn", "Si", "Si", "Si", "Si", "Ge", "Si", "Si", "Si", "Si", "Si", "Si", "Si", "Si", "Si", "Si", "Si", "Si", "Si", "Si", "Sn", "Si", "Si"], "positions_A": [[7.921, -0.003, 0.715], [1.946, 7.893, 2.121], [1.97, 1.983, 3.515], [7.902, 1.95, 4.868], [7.912, 7.899, 6.195], [1.944, 7.891, 7.559], [1.939, 1.938, 8.961], [7.899, 1.947, 10.355], [7.913, 3.959, 0.642], [1.967, 3.979, 2.09], [1.946, 5.933, 3.481], [7.903, 5.966, 4.807], [7.879, 3.973, 6.171], [1.964, 3.979, 7.588], [1.968, 5.973, 8.928], [7.899, 5.966, 10.297], [3.949, 7.905, 0.724], [5.964, 7.893, 2.054], [5.945, 1.939, 3.464], [3.97, 1.97, 4.841], [3.957, 0.016, 6.225], [5.968, 7.891, 7.556], [5.976, 1.972, 8.924], [3.971, 1.968, 10.328], [3.958, 3.966, 0.661], [5.947, 3.979, 2.086], [5.97, 5.974, 3.431], [3.969, 5.945, 4.787], [3.991, 3.941, 6.204], [5.949, 3.978, 7.584], [5.945, 5.941, 8.892], [3.97, 5.948, 10.263], [7.869, 0.012, 11.703], [1.943, 7.887, 13.044], [1.975, 1.935, 14.487], [7.936, 1.952, 15.875], [7.911, 3.941, 11.692], [1.969, 3.981, 13.129], [1.943, 5.976, 14.464], [7.935, 5.967, 15.835], [4.004, 7.895, 11.731], [5.971, 7.891, 13.119], [5.939, 1.948, 14.519], [3.936, 1.946, 15.872], [3.958, 3.977, 11.712], [5.944, 3.983, 13.134], [5.971, 5.967, 14.494], [3.937, 5.973, 15.818], [0.005, -0.005, 17.236], [1.976, -0.003, 18.577], [1.972, 1.983, 19.893], [0.024, 1.962, 21.277], [0.023, 0.004, 22.62], [1.953, 0.001, 23.964], [1.974, 1.965, 25.262], [0.021, 1.969, 26.605], [0.117, 3.967, 17.104], [1.971, 3.961, 18.543], [1.976, 5.931, 19.905], [0.018, 5.952, 21.283], [0.003, 3.953, 22.594], [1.978, 3.956, 23.936], [1.975, 5.949, 25.264], [0.046, 5.945, 26.63], [3.953, 0.016, 17.254], [5.939, 7.913, 18.584], [5.944, 1.871, 20.001], [3.936, 1.986, 21.248], [3.932, 0.006, 22.619], [5.959, 0.024, 23.945], [5.94, 1.985, 25.288], [3.936, 1.965, 26.598], [3.842, 3.943, 17.123], [5.943, 3.959, 18.551], [5.94, 6.044, 20.004], [3.942, 5.929, 21.262], [3.954, 3.951, 22.59], [5.936, 3.931, 23.918], [5.94, 5.927, 25.291], [3.911, 5.948, 26.622], [0.008, 0.006, 27.973], [1.981, 0.007, 29.309], [1.979, 1.962, 30.667], [0.016, 1.922, 32.028], [0.122, 3.951, 27.895], [1.977, 3.949, 29.33], [1.977, 5.951, 30.648], [0.019, 5.991, 32.019], [3.949, 0.005, 27.968], [5.933, 7.916, 29.307], [5.935, 1.851, 30.754], [3.941, 1.948, 32.024], [3.835, 3.951, 27.891], [5.937, 3.955, 29.324], [5.938, 6.063, 30.745], [3.939, 5.966, 32.003]]}, "run_times": ["r²SCAN+rVV10 relaxation of a strained layer in VASP, 2 runs (32 atoms): 902 to 1,179 s each on 16 vCPUs (AMD EPYC).", "r²SCAN and HSE06 levels of a strained layer in VASP, 2 runs (32 atoms): 620 to 2,235 s each on 16 vCPUs (AMD EPYC).", "r²SCAN levels of a strained layer, without and with spin–orbit coupling, in VASP, 2 runs (32 atoms): 281 to 558 s each on 16 vCPUs (AMD EPYC, Intel Xeon).", "r²SCAN relaxation of the superlattice in VASP (96 atoms): 580 s on 60 vCPUs (AMD EPYC)."]}